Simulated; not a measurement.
{"material": "amorphous Be₀.₇Nb₀.₃O₁.₄₅ on Si", "family": "amorphous insulators on silicon, germanium and other cubic channels", "design": {"channel": "Si", "host": "Be", "guest": "Nb", "share": 0.3, "nitrogen": 0}, "what": "one periodic stack of amorphous Be₀.₇Nb₀.₃O₁.₄₅ and Si(001), with two interfaces", "formula": "Be37Nb16O93Si88", "method": "A stack is periodic, with two abrupt interfaces on Si(001), and has no native oxide, interlayer, hydrogen or fixed charge. The insulator has just enough extra anions to take the electrons of the faces' cut bonds. The insulator was melted and quenched between the faces by the learned potential PET-MAD, with every mass set to 25 u, under restraints that keep the channel whole, its back bonds free of anions, the anions apart and the film unpolarised. Then r²SCAN relaxed it for up to about eight steps at one k-point, with the channel's inner planes held, and lined up the two sides by the potentials at their atoms. The insulator's edges are medians over 6 cells of the glass alone, which PET-MAD quenched and r²SCAN relaxed. They are from PBE0 with 1/ε∞ of exact exchange, in one snapshot of PET-MAD's zero-point and 300 K vibrations. The channel's edges are HSE06's at r²SCAN's lattice, with the valence edge raised as spin–orbit coupling raises r²SCAN's. The code is our DFT code, but for the channel's lattice and spin–orbit shift and the glass's ε∞, which are VASP's.", "check_against_measurements": {"summary": "This method failed its check, against internal photoemission from one group on 12 channels and photoemission from seven groups on silicon. Between channels, a change in the insulator's conduction edge over the channel's valence edge was 0.68 eV off (root mean square), where 0.5 was allowed and predicting no change gives 0.70. A change of insulator was 0.69 eV off for electrons, against 0.64, and 0.87 for holes, against 0.92. Without silica, both were about twice as far off as predicting no change. Against internal photoemission, the conduction edges of insulators other than silica lay 0.5 eV too low on silicon, on average, and 0.5 eV too high on germanium. Barriers for holes were 0.7 eV too high on average, and Al₂O₃'s and HfO₂'s on silicon 0.9 to 2.3 eV too high. Nine of the alloy channels weren't compared, SiGe among them. The channel's gap, which the barrier for electrons subtracts, is unchecked, as are the density, the permittivity and the bonds.", "properties": {}}, "caveats": ["The potential feels no long-range field, and it sets where the ions near the interface end up, and so the interface's dipole. Melting eight pairs again in r²SCAN moved their mean barriers by up to 0.7 eV, and the standard errors leave that out.", "A stack has a gap if r²SCAN gives it over 0.3 eV at its one k-point. The others are averaged in, and the mean is unsound if they are the majority.", "By our own rule, a cell is partly crystallised if its cations' strongest Bragg peak is over half a perfect crystal's. Glassy ones have 0.15 to 0.4 of it, and some lie between.", "The hybrid's gaps of these glasses can miss those of real films by about 2 eV either way. Silica's is 9.9 eV against a measured 8.9 (Afanas'ev and Stesmans, 2000)."], "this_stack": {"electron_barrier_ev": 0.575, "hole_barrier_ev": 4.347, "r2scan_gap_at_one_k_point_ev": 0.416}, "mean_of_all_stacks": {"electron_barrier_ev": null, "hole_barrier_ev": null, "percent_with_a_gap": 20.0}, "partly_crystallised": false, "strongest_bragg_peak_of_the_cations": 0.165, "mean_atom_of_the_channel_faces": {"bonds_to_insulator_anions": 2.0, "bonds_to_insulator_cations": 0.0, "bonds_along_the_face": 0.0, "share_with_under_four_bonds": 0.0}, "largest_force_left_ev_angstrom": 0.066, "quench_ps": 14.4, "structure_from_learned_potential": {"lattice_angstrom": [[10.88, 0.0, 0.0], [0.0, 10.88, 0.0], [0.0, 0.0, 29.518]], "sites_fractional": [["Si", 0.9701, 0.9715, 0.4618], ["Si", 0.2637, 0.2559, 0.4617], ["Si", 0.9733, 0.4756, 0.4574], ["Si", 0.2807, 0.7787, 0.4685], ["Si", 0.4977, 0.9771, 0.4629], ["Si", 0.7543, 0.2824, 0.4595], ["Si", 0.473, 0.4674, 0.4623], ["Si", 0.7676, 0.7584, 0.4582], ["Si", 0.1228, 0.3668, 0.4154], ["Si", 0.3808, 0.1195, 0.417], ["Si", 0.1288, 0.8743, 0.4194], ["Si", 0.3714, 0.6244, 0.4202], ["Si", 0.6182, 0.3803, 0.411], ["Si", 0.8657, 0.1247, 0.4186], ["Si", 0.6252, 0.8675, 0.4138], ["Si", 0.8747, 0.6207, 0.4117], ["Si", 0.9963, 0.2438, 0.3699], ["Si", 0.2498, 0.9997, 0.3706], ["Si", 0.0046, 0.7509, 0.3698], ["Si", 0.2466, 0.5006, 0.371], ["Si", 0.4984, 0.2458, 0.3682], ["Si", 0.7477, 0.9997, 0.3695], ["Si", 0.4962, 0.7433, 0.3699], ["Si", 0.7466, 0.5017, 0.3665], ["Si", 0.125, 0.125, 0.3225], ["Si", 0.375, 0.375, 0.3225], ["Si", 0.125, 0.625, 0.3225], ["Si", 0.375, 0.875, 0.3225], ["Si", 0.625, 0.125, 0.3225], ["Si", 0.875, 0.375, 0.3225], ["Si", 0.625, 0.625, 0.3225], ["Si", 0.875, 0.875, 0.3225], ["Si", 0.0, 0.0, 0.2764], ["Si", 0.25, 0.25, 0.2764], ["Si", 0.0, 0.5, 0.2764], ["Si", 0.25, 0.75, 0.2764], ["Si", 0.5, 0.0, 0.2764], ["Si", 0.75, 0.25, 0.2764], ["Si", 0.5, 0.5, 0.2764], ["Si", 0.75, 0.75, 0.2764], ["Si", 0.125, 0.375, 0.2304], ["Si", 0.375, 0.125, 0.2304], ["Si", 0.125, 0.875, 0.2304], ["Si", 0.375, 0.625, 0.2304], ["Si", 0.625, 0.375, 0.2304], ["Si", 0.875, 0.125, 0.2304], ["Si", 0.625, 0.875, 0.2304], ["Si", 0.875, 0.625, 0.2304], ["Si", 0.0, 0.25, 0.1843], ["Si", 0.25, 0.0, 0.1843], ["Si", 0.0, 0.75, 0.1843], ["Si", 0.25, 0.5, 0.1843], ["Si", 0.5, 0.25, 0.1843], ["Si", 0.75, 0.0, 0.1843], ["Si", 0.5, 0.75, 0.1843], ["Si", 0.75, 0.5, 0.1843], ["Si", 0.125, 0.125, 0.1382], ["Si", 0.375, 0.375, 0.1382], ["Si", 0.125, 0.625, 0.1382], ["Si", 0.375, 0.875, 0.1382], ["Si", 0.625, 0.125, 0.1382], ["Si", 0.875, 0.375, 0.1382], ["Si", 0.625, 0.625, 0.1382], ["Si", 0.875, 0.875, 0.1382], ["Si", 0.9947, 0.0029, 0.0911], ["Si", 0.2554, 0.25, 0.0934], ["Si", 0.9956, 0.5021, 0.0936], ["Si", 0.2533, 0.7495, 0.0914], ["Si", 0.5037, 0.9961, 0.0919], ["Si", 0.75, 0.2543, 0.0904], ["Si", 0.4986, 0.4992, 0.0898], ["Si", 0.7517, 0.7532, 0.0921], ["Si", 0.1297, 0.3821, 0.0516], ["Si", 0.383, 0.1264, 0.0475], ["Si", 0.1207, 0.8722, 0.048], ["Si", 0.38, 0.63, 0.0422], ["Si", 0.6269, 0.3775, 0.0422], ["Si", 0.8789, 0.1372, 0.0425], ["Si", 0.6331, 0.8781, 0.0439], ["Si", 0.8771, 0.6295, 0.0468], ["Si", 0.0402, 0.2432, 0.0017], ["Si", 0.229, 0.0212, 0.0086], ["Si", 0.0198, 0.7307, 0.9992], ["Si", 0.2236, 0.5229, 0.0028], ["Si", 0.5226, 0.2264, 0.9975], ["Si", 0.7371, 0.028, 0.9979], ["Si", 0.5302, 0.7348, 0.9966], ["Si", 0.7395, 0.526, 0.9992], ["O", 0.6279, 0.1248, 0.9818], ["O", 0.5423, 0.5534, 0.8175], ["O", 0.4751, 0.2072, 0.5555], ["Nb", 0.291, 0.1555, 0.6556], ["O", 0.8481, 0.3545, 0.574], ["Be", 0.0713, 0.7807, 0.677], ["O", 0.3116, 0.688, 0.8163], ["Be", 0.9971, 0.5699, 0.5486], ["O", 0.2972, 0.0528, 0.7074], ["O", 0.1013, 0.5399, 0.582], ["Be", 0.4224, 0.2141, 0.8995], ["O", 0.3664, 0.3641, 0.4723], ["Be", 0.8155, 0.3728, 0.7752], ["O", 0.7087, 0.6995, 0.5052], ["O", 0.0865, 0.4259, 0.8142], ["O", 0.7865, 0.0818, 0.5594], ["O", 0.4453, 0.8607, 0.8618], ["Be", 0.6637, 0.99, 0.5548], ["O", 0.0487, 0.2248, 0.8627], ["O", 0.8509, 0.3116, 0.7281], ["O", 0.6867, 0.0404, 0.6632], ["O", 0.1213, 0.6239, 0.9861], ["O", 0.2951, 0.2982, 0.8933], ["O", 0.4851, 0.8009, 0.951], ["Be", 0.9856, 0.3455, 0.8373], ["Nb", 0.2898, 0.9318, 0.9004], ["Be", 0.8453, 0.4513, 0.9075], ["Be", 0.454, 0.5814, 0.603], ["Be", 0.5151, 0.0606, 0.7727], ["Be", 0.4332, 0.0978, 0.5871], ["O", 0.9691, 0.4474, 0.8806], ["Nb", 0.2091, 0.7306, 0.583], ["Nb", 0.9307, 0.9317, 0.5643], ["Nb", 0.5773, 0.7298, 0.6835], ["O", 0.4146, 0.0731, 0.8897], ["Nb", 0.1672, 0.9852, 0.743], ["O", 0.9593, 0.0074, 0.6187], ["Be", 0.8181, 0.7426, 0.6859], ["Be", 0.1057, 0.0963, 0.8392], ["Nb", 0.9657, 0.66, 0.7671], ["O", 0.4637, 0.502, 0.9132], ["O", 0.1829, 0.5352, 0.8817], ["O", 0.8648, 0.5287, 0.7726], ["O", 0.1806, 0.0792, 0.7939], ["O", 0.4328, 0.9378, 0.7753], ["Nb", 0.5937, 0.5434, 0.8779], ["Nb", 0.7052, 0.1617, 0.7052], ["O", 0.951, 0.728, 0.703], ["O", 0.7313, 0.7107, 0.6452], ["O", 0.536, 0.7113, 0.585], ["Be", 0.0681, 0.5589, 0.6338], ["Nb", 0.8915, 0.2001, 0.5903], ["O", 0.8136, 0.4777, 0.9561], ["Be", 0.5195, 0.006, 0.8634], ["Be", 0.5708, 0.4532, 0.556], ["Be", 0.1925, 0.2138, 0.5569], ["O", 0.2809, 0.9595, 0.9626], ["O", 0.8749, 0.6084, 0.573], ["O", 0.0084, 0.0092, 0.5139], ["O", 0.5837, 0.0321, 0.5049], ["Be", 0.1869, 0.6951, 0.7874], ["O", 0.1106, 0.9145, 0.6779], ["Be", 0.2512, 0.6575, 0.8673], ["Be", 0.7008, 0.8296, 0.8615], ["O", 0.6393, 0.7104, 0.8876], ["Be", 0.0357, 0.0326, 0.6666], ["O", 0.6326, 0.3161, 0.6715], ["O", 0.127, 0.686, 0.6443], ["O", 0.022, 0.5498, 0.5], ["O", 0.5535, 0.1433, 0.7334], ["O", 0.0421, 0.3146, 0.9526], ["Be", 0.9143, 0.0651, 0.7671], ["Nb", 0.4603, 0.7862, 0.7988], ["O", 0.7202, 0.7755, 0.7232], ["O", 0.0397, 0.8033, 0.5704], ["O", 0.8413, 0.8807, 0.876], ["O", 0.3912, 0.8788, 0.4803], ["O", 0.9518, 0.0423, 0.8194], ["O", 0.7624, 0.8639, 0.5677], ["Be", 0.9075, 0.9075, 0.8303], ["O", 0.63, 0.9414, 0.8898], ["Be", 0.5602, 0.0071, 0.6411], ["Be", 0.8108, 0.4823, 0.5792], ["O", 0.0065, 0.0597, 0.7279], ["O", 0.3415, 0.3201, 0.6686], ["Be", 0.5728, 0.1747, 0.5203], ["O", 0.4798, 0.4263, 0.5963], ["Be", 0.4015, 0.323, 0.571], ["O", 0.9612, 0.7867, 0.954], ["O", 0.4978, 0.5853, 0.6574], ["O", 0.2767, 0.111, 0.5933], ["Be", 0.7418, 0.8132, 0.7728], ["Be", 0.5623, 0.4557, 0.7792], ["Be", 0.5446, 0.8226, 0.9054], ["O", 0.4946, 0.7142, 0.7402], ["O", 0.6644, 0.3551, 0.7873], ["O", 0.5369, 0.2828, 0.8703], ["O", 0.4535, 0.2745, 0.9517], ["O", 0.1568, 0.0051, 0.8765], ["O", 0.2465, 0.769, 0.8971], ["O", 0.1317, 0.1269, 0.9927], ["O", 0.0553, 0.6707, 0.824], ["O", 0.3276, 0.8369, 0.5978], ["Be", 0.4737, 0.8458, 0.5991], ["Be", 0.8812, 0.8705, 0.9287], ["O", 0.4951, 0.4481, 0.7337], ["Nb", 0.9977, 0.3072, 0.6913], ["O", 0.8672, 0.2092, 0.6543], ["O", 0.4584, 0.1105, 0.6424], ["O", 0.5769, 0.09, 0.82], ["O", 0.7807, 0.08, 0.7539], ["Be", 0.9085, 0.1658, 0.8478], ["O", 0.3163, 0.5869, 0.5891], ["O", 0.8684, 0.862, 0.4769], ["O", 0.8781, 0.816, 0.7896], ["O", 0.6428, 0.8148, 0.8099], ["O", 0.633, 0.627, 0.9838], ["O", 0.1163, 0.3396, 0.7334], ["O", 0.1604, 0.8234, 0.7637], ["O", 0.8624, 0.286, 0.8175], ["O", 0.6691, 0.2604, 0.503], ["O", 0.108, 0.1711, 0.6626], ["O", 0.0483, 0.2074, 0.572], ["Be", 0.0632, 0.5378, 0.8486], ["O", 0.2112, 0.1894, 0.505], ["O", 0.7815, 0.1395, 0.8757], ["O", 0.2289, 0.734, 0.5176], ["O", 0.1274, 0.5888, 0.7515], ["O", 0.7259, 0.435, 0.8768], ["O", 0.2627, 0.3424, 0.5713], ["O", 0.8661, 0.3771, 0.4726], ["Be", 0.228, 0.4741, 0.5773], ["Be", 0.7537, 0.0099, 0.8996], ["Nb", 0.1435, 0.3703, 0.9037], ["Nb", 0.6671, 0.2366, 0.8375], ["Nb", 0.4935, 0.4051, 0.6739], ["O", 0.5104, 0.8643, 0.6577], ["O", 0.2599, 0.4382, 0.9586], ["O", 0.6774, 0.5176, 0.5788], ["O", 0.5274, 0.4984, 0.5111], ["Be", 0.1247, 0.4475, 0.766], ["O", 0.8023, 0.9792, 0.9503], ["Be", 0.3827, 0.3956, 0.9344], ["O", 0.0062, 0.4518, 0.6592], ["O", 0.5419, 0.9735, 0.5859], ["Nb", 0.7077, 0.6926, 0.5694]]}, "structure_after_r2scan": {"lattice_angstrom": [[10.88, 0.0, 0.0], [0.0, 10.88, 0.0], [0.0, 0.0, 29.518]], "sites_fractional": [["Si", 0.9692, 0.9722, 0.4583], ["Si", 0.2652, 0.2562, 0.4609], ["Si", 0.9721, 0.474, 0.4567], ["Si", 0.2791, 0.7771, 0.4665], ["Si", 0.4945, 0.9746, 0.4613], ["Si", 0.7539, 0.2816, 0.459], ["Si", 0.4737, 0.4663, 0.4625], ["Si", 0.7674, 0.7584, 0.4565], ["Si", 0.1233, 0.367, 0.4157], ["Si", 0.3814, 0.1201, 0.4167], ["Si", 0.1284, 0.8732, 0.4182], ["Si", 0.3721, 0.6227, 0.4203], ["Si", 0.618, 0.38, 0.4112], ["Si", 0.8642, 0.1255, 0.4177], ["Si", 0.6246, 0.8677, 0.413], ["Si", 0.875, 0.6194, 0.4113], ["Si", 0.997, 0.2448, 0.3695], ["Si", 0.2504, 0.0002, 0.37], ["Si", 0.0035, 0.7501, 0.369], ["Si", 0.2465, 0.4997, 0.3706], ["Si", 0.4988, 0.246, 0.3679], ["Si", 0.7478, 0.9995, 0.3686], ["Si", 0.4956, 0.7423, 0.3694], ["Si", 0.7456, 0.5011, 0.3663], ["Si", 0.125, 0.125, 0.3225], ["Si", 0.375, 0.375, 0.3225], ["Si", 0.125, 0.625, 0.3225], ["Si", 0.375, 0.875, 0.3225], ["Si", 0.625, 0.125, 0.3225], ["Si", 0.875, 0.375, 0.3225], ["Si", 0.625, 0.625, 0.3225], ["Si", 0.875, 0.875, 0.3225], ["Si", 0.0, 0.0, 0.2764], ["Si", 0.25, 0.25, 0.2764], ["Si", 0.0, 0.5, 0.2764], ["Si", 0.25, 0.75, 0.2764], ["Si", 0.5, 0.0, 0.2764], ["Si", 0.75, 0.25, 0.2764], ["Si", 0.5, 0.5, 0.2764], ["Si", 0.75, 0.75, 0.2764], ["Si", 0.125, 0.375, 0.2304], ["Si", 0.375, 0.125, 0.2304], ["Si", 0.125, 0.875, 0.2304], ["Si", 0.375, 0.625, 0.2304], ["Si", 0.625, 0.375, 0.2304], ["Si", 0.875, 0.125, 0.2304], ["Si", 0.625, 0.875, 0.2304], ["Si", 0.875, 0.625, 0.2304], ["Si", 0.0, 0.25, 0.1843], ["Si", 0.25, 0.0, 0.1843], ["Si", 0.0, 0.75, 0.1843], ["Si", 0.25, 0.5, 0.1843], ["Si", 0.5, 0.25, 0.1843], ["Si", 0.75, 0.0, 0.1843], ["Si", 0.5, 0.75, 0.1843], ["Si", 0.75, 0.5, 0.1843], ["Si", 0.125, 0.125, 0.1382], ["Si", 0.375, 0.375, 0.1382], ["Si", 0.125, 0.625, 0.1382], ["Si", 0.375, 0.875, 0.1382], ["Si", 0.625, 0.125, 0.1382], ["Si", 0.875, 0.375, 0.1382], ["Si", 0.625, 0.625, 0.1382], ["Si", 0.875, 0.875, 0.1382], ["Si", 0.9951, 0.0022, 0.0913], ["Si", 0.2555, 0.2499, 0.0938], ["Si", 0.9957, 0.5018, 0.0937], ["Si", 0.2526, 0.7495, 0.0914], ["Si", 0.5037, 0.9959, 0.0921], ["Si", 0.7501, 0.2537, 0.0902], ["Si", 0.4991, 0.4989, 0.0897], ["Si", 0.7515, 0.7527, 0.0919], ["Si", 0.1292, 0.3803, 0.0517], ["Si", 0.3823, 0.1261, 0.0479], ["Si", 0.1191, 0.8712, 0.0477], ["Si", 0.3797, 0.6299, 0.0419], ["Si", 0.6268, 0.377, 0.0415], ["Si", 0.8783, 0.1346, 0.0421], ["Si", 0.6312, 0.877, 0.0435], ["Si", 0.8756, 0.6274, 0.0465], ["Si", 0.0408, 0.2399, 0.0024], ["Si", 0.2289, 0.0207, 0.0097], ["Si", 0.0176, 0.7289, 0.9994], ["Si", 0.2218, 0.5231, 0.0038], ["Si", 0.5219, 0.2246, 0.9982], ["Si", 0.7347, 0.0262, 0.9978], ["Si", 0.5291, 0.734, 0.996], ["Si", 0.7388, 0.5256, 0.9983], ["O", 0.6266, 0.1237, 0.981], ["O", 0.5379, 0.5428, 0.8172], ["O", 0.47, 0.2028, 0.5543], ["Nb", 0.2886, 0.1554, 0.6543], ["O", 0.8276, 0.3456, 0.5765], ["Be", 0.0574, 0.7814, 0.6759], ["O", 0.3025, 0.6951, 0.8145], ["Be", 0.9896, 0.57, 0.5473], ["O", 0.285, 0.0538, 0.7064], ["O", 0.092, 0.5352, 0.5815], ["Be", 0.4216, 0.2116, 0.9007], ["O", 0.3672, 0.3637, 0.4745], ["Be", 0.8145, 0.3662, 0.7736], ["O", 0.7035, 0.6953, 0.5023], ["O", 0.0805, 0.424, 0.8097], ["O", 0.7805, 0.0729, 0.5565], ["O", 0.4416, 0.8599, 0.8609], ["Be", 0.6551, 0.9847, 0.5522], ["O", 0.0511, 0.2207, 0.8613], ["O", 0.847, 0.3051, 0.7259], ["O", 0.6781, 0.0316, 0.6597], ["O", 0.1191, 0.6217, 0.9858], ["O", 0.2916, 0.295, 0.8939], ["O", 0.4835, 0.7982, 0.9497], ["Be", 0.9889, 0.3392, 0.8352], ["Nb", 0.2931, 0.9278, 0.9031], ["Be", 0.846, 0.4483, 0.9061], ["Be", 0.4457, 0.5772, 0.601], ["Be", 0.516, 0.0629, 0.772], ["Be", 0.4254, 0.0925, 0.585], ["O", 0.9715, 0.4416, 0.8793], ["Nb", 0.1997, 0.7245, 0.5802], ["Nb", 0.9226, 0.9208, 0.5554], ["Nb", 0.5671, 0.7253, 0.6819], ["O", 0.4152, 0.071, 0.8906], ["Nb", 0.1559, 0.9968, 0.7451], ["O", 0.9669, 0.0026, 0.6075], ["Be", 0.8065, 0.7369, 0.6851], ["Be", 0.1297, 0.1052, 0.8442], ["Nb", 0.9578, 0.6552, 0.7651], ["O", 0.4628, 0.4983, 0.9127], ["O", 0.1833, 0.5326, 0.8783], ["O", 0.8582, 0.5226, 0.7705], ["O", 0.193, 0.077, 0.7981], ["O", 0.4311, 0.9421, 0.7736], ["Nb", 0.592, 0.5377, 0.8769], ["Nb", 0.7038, 0.1528, 0.7014], ["O", 0.9396, 0.7233, 0.7017], ["O", 0.7199, 0.7086, 0.6444], ["O", 0.5238, 0.7069, 0.582], ["Be", 0.057, 0.5553, 0.633], ["Nb", 0.8844, 0.1924, 0.5876], ["O", 0.8106, 0.48, 0.9538], ["Be", 0.5176, 0.0047, 0.8627], ["Be", 0.5693, 0.4484, 0.5564], ["Be", 0.185, 0.2132, 0.5549], ["O", 0.2868, 0.9546, 0.9652], ["O", 0.8647, 0.6016, 0.5706], ["O", 0.0086, 0.0105, 0.5107], ["O", 0.5795, 0.0285, 0.504], ["Be", 0.1756, 0.7032, 0.7868], ["O", 0.0869, 0.9183, 0.6788], ["Be", 0.2449, 0.6594, 0.8655], ["Be", 0.6968, 0.8253, 0.8604], ["O", 0.6352, 0.7056, 0.8859], ["Be", 0.0466, 0.0266, 0.6507], ["O", 0.6322, 0.3096, 0.6674], ["O", 0.1116, 0.6871, 0.6422], ["O", 0.0202, 0.5503, 0.4992], ["O", 0.5536, 0.1424, 0.7318], ["O", 0.0399, 0.3148, 0.9532], ["Be", 0.908, 0.0716, 0.7687], ["Nb", 0.453, 0.7904, 0.7971], ["O", 0.7104, 0.7641, 0.7229], ["O", 0.0288, 0.7908, 0.5637], ["O", 0.8368, 0.873, 0.8756], ["O", 0.3882, 0.8778, 0.4798], ["O", 0.9382, 0.0331, 0.8185], ["O", 0.7528, 0.8554, 0.566], ["Be", 0.9018, 0.8993, 0.8295], ["O", 0.6276, 0.938, 0.8883], ["Be", 0.5511, 0.9988, 0.6387], ["Be", 0.8019, 0.4775, 0.5811], ["O", 0.0135, 0.0935, 0.7358], ["O", 0.342, 0.3182, 0.6694], ["Be", 0.5684, 0.1719, 0.5186], ["O", 0.4724, 0.4216, 0.5946], ["Be", 0.3955, 0.3195, 0.5683], ["O", 0.9587, 0.7828, 0.9537], ["O", 0.4897, 0.5816, 0.6555], ["O", 0.2713, 0.1086, 0.5921], ["Be", 0.7336, 0.805, 0.7719], ["Be", 0.5644, 0.45, 0.7781], ["Be", 0.5425, 0.8184, 0.9042], ["O", 0.4844, 0.7146, 0.7393], ["O", 0.6649, 0.3493, 0.7872], ["O", 0.5357, 0.2798, 0.8712], ["O", 0.451, 0.2733, 0.9524], ["O", 0.161, 0.0073, 0.8807], ["O", 0.2448, 0.7666, 0.8976], ["O", 0.1338, 0.126, 0.9908], ["O", 0.0512, 0.6668, 0.8225], ["O", 0.3155, 0.8334, 0.5962], ["Be", 0.4621, 0.8403, 0.5963], ["Be", 0.8767, 0.8653, 0.9286], ["O", 0.5053, 0.4472, 0.731], ["Nb", 0.9947, 0.2962, 0.6902], ["O", 0.8655, 0.1922, 0.6524], ["O", 0.4518, 0.1043, 0.6411], ["O", 0.5765, 0.0901, 0.8195], ["O", 0.7806, 0.0665, 0.7479], ["Be", 0.9105, 0.1567, 0.8469], ["O", 0.307, 0.5819, 0.5886], ["O", 0.867, 0.863, 0.4781], ["O", 0.8683, 0.8048, 0.7896], ["O", 0.6351, 0.812, 0.8089], ["O", 0.6325, 0.6272, 0.9828], ["O", 0.1168, 0.3419, 0.729], ["O", 0.1423, 0.831, 0.7638], ["O", 0.8649, 0.2783, 0.8157], ["O", 0.6672, 0.2561, 0.5022], ["O", 0.1042, 0.1636, 0.658], ["O", 0.04, 0.2132, 0.5691], ["Be", 0.0635, 0.5325, 0.8453], ["O", 0.2099, 0.1886, 0.5039], ["O", 0.7817, 0.1366, 0.8759], ["O", 0.2273, 0.7294, 0.5157], ["O", 0.1213, 0.5923, 0.7489], ["O", 0.727, 0.4294, 0.8751], ["O", 0.2564, 0.339, 0.5713], ["O", 0.8658, 0.3753, 0.4735], ["Be", 0.2188, 0.47, 0.577], ["Be", 0.751, 0.0061, 0.8993], ["Nb", 0.1438, 0.3732, 0.9059], ["Nb", 0.6681, 0.2366, 0.8388], ["Nb", 0.4948, 0.4008, 0.6717], ["O", 0.4988, 0.8591, 0.6557], ["O", 0.2575, 0.4405, 0.9579], ["O", 0.6689, 0.5155, 0.5834], ["O", 0.5321, 0.4975, 0.5112], ["Be", 0.122, 0.4497, 0.7622], ["O", 0.7983, 0.9753, 0.9498], ["Be", 0.3818, 0.3943, 0.935], ["O", 0.9983, 0.4419, 0.6573], ["O", 0.5316, 0.9679, 0.5838], ["Nb", 0.6966, 0.6865, 0.5658]]}, "definitions": "The barrier for holes is the channel's valence edge less the insulator's, and that for electrons is the insulator's conduction edge less the channel's. By our own rule, the glass's valence edge passes over one filled level for every 20 anions, which in oxides usually puts it 0.2 to 0.7 eV under the highest, and with nitrogen can put it further. Its conduction edge passes over up to as many empty levels that are spread over fewer than ten atoms.", "notes_on_the_results": {"why_null": "Most of this design's stacks have no gap, so charge can cross their interfaces and pin the line-up. The mean barriers are left null, as are those of each stack with no gap."}, "run_times": ["r²SCAN and HSE06 on the channel's crystal in our DFT code (8 atoms): 26 s on 16 vCPUs (Intel Xeon).", "melt, quench and vibrations of the glass with PET-MAD, 6 runs (130 atoms): 1,190 to 4,133 s each on 4 vCPUs (AMD EPYC, Intel Xeon).", "r²SCAN relaxation of the glass in our DFT code, 6 runs (130 atoms): 104 to 1,177 s each on 16 vCPUs (AMD EPYC, Intel Xeon).", "levels of the glass in our DFT code, once with HSE06 and twice with dielectric-dependent PBE0, 6 runs (130 atoms): 264 to 456 s each on 16 vCPUs (AMD EPYC, Intel Xeon).", "melt and quench of the insulator on the channel with PET-MAD, 10 runs (234 atoms): 614 to 2,981 s each on 16 vCPUs (AMD EPYC, Intel Xeon).", "r²SCAN relaxation of the stack in our DFT code, 10 runs (234 atoms): 98 to 318 s each on 16 vCPUs (AMD EPYC, Intel Xeon)."]}